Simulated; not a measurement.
{"formula": "C14H8N2O2", "space_group": "P2_1/c", "property": "orbital make-up of the electronic states", "method": {"name": "r²SCAN+rVV10, with Löwdin's projections of the states", "program": "our DFT code", "known_error": "In our tests on 61 crystals, our DFT code and VASP agreed within 0.05 eV on a centre and 1 point on a share nine times in ten, but another choice of orbitals often changes a share by 10 to 60% of itself, and typically moves a centre by 0.1 eV, or by 0.3 for an early metal's d and 0.7 for a metal's p."}, "notes": ["Our DFT code projects the states on free atoms' orbitals, made orthogonal by Löwdin's method, and our own script averages over energy, so counts and shares are approximate.", "A shell's centre is the mean energy of the middle 80% of its filled states, over all its element's atoms, and its marks are the means around their 10% and 90% points. Its count includes its share of the bonds, so a formally empty shell has one too.", "Energies are from the valence-band top, and states are counted down to −12 eV. A shell may have gaps between its marks, so its centre is a mean and needn't be a level. Weight in a distant band can pull a mark far out, and the centre too.", "The shares of the highest filled and the lowest empty state are means over any states that are degenerate with them. Those within 0.3 eV can differ, since a flatter band nearby can outweigh that state.", "The rest of the states lies in shells that aren't named, such as most elements' outer s, or in no orbital, as between the atoms.", "The remaining notes are on the crystal's structure and ground state.", "In a crystal of molecules, the gap in r²SCAN+rVV10 was typically 35 to 45% narrower than by G₀W₀ in our tests."], "caution": "Some of these results are doubtful; see the notes after them.", "values": {"filled_shells": {"C 2p": {"electrons_per_atom": 2.6, "centre_eV": -4.83, "lower_mark_eV": -9.4, "upper_mark_eV": -0.8}, "H 1s": {"electrons_per_atom": 0.7, "centre_eV": -5.64, "lower_mark_eV": -9.4, "upper_mark_eV": -3.3}, "O 2p": {"electrons_per_atom": 4.2, "centre_eV": -5.92, "lower_mark_eV": -10.2, "upper_mark_eV": -2.6}, "N 2p": {"electrons_per_atom": 3.6, "centre_eV": -3.8, "lower_mark_eV": -8.9, "upper_mark_eV": -1.5}}, "shares_within_0.3_eV_of_the_valence_band_top_percent": {"C 2p": 86, "N 2p": 12, "O 2p": 1, "the rest": 1}, "shares_within_0.3_eV_of_the_conduction_band_bottom_percent": {"C 2p": 60, "N 2p": 27, "O 2p": 10, "the rest": 3}, "shares_of_the_highest_filled_state_percent": {"C 2p": 85, "N 2p": 13, "O 2p": 1, "the rest": 1}, "shares_of_the_lowest_empty_state_percent": {"C 2p": 65, "N 2p": 21, "O 2p": 10, "the rest": 3}}, "structure": {"cell": {"a": 4.572, "b": 16.033, "c": 8.037, "beta": 120.59}, "sites": [["C", "4e", 0.0284, 0.1971, 0.2993], ["C", "4e", 0.0838, 0.1584, 0.4696], ["C", "4e", 0.1461, 0.0267, 0.0459], ["C", "4e", 0.1347, 0.5978, 0.0315], ["C", "4e", 0.2443, 0.676, 0.3804], ["C", "4e", 0.4047, 0.578, 0.212], ["C", "4e", 0.465, 0.6149, 0.3845], ["H", "4e", 0.0938, 0.5689, 0.8997], ["H", "4e", 0.2037, 0.2447, 0.3086], ["H", "4e", 0.3054, 0.1758, 0.606], ["H", "4e", 0.2796, 0.705, 0.511], ["O", "4e", 0.3434, 0.0208, 0.242], ["N", "4e", 0.245, 0.0802, 0.9632]], "relaxed_in": "r²SCAN+rVV10", "starting_structure": "a measured one from the Crystallography Open Database"}, "ground_state": {"method": "r²SCAN+rVV10", "program": "our DFT code", "energy_above_hull_meV_per_atom": 266, "magnetic_order": "none"}, "notes_on_the_results": {"notes": ["What a shell has below the lowest energy that is counted, as in the 2s bands of N, O and F, is left out, so its count can be short. That limit may run through a band here, so the marks and centres of O 2p may depend on it."]}, "run_times": {"this_property": ["Our DFT code, r²SCAN+rVV10 single point with density of states (52 atoms, 72 k-points, 384-point k-mesh for the density of states): 2.4 min on 16 vCPUs (Intel Xeon)."]}}